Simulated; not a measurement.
{"formula": "ZrPtAl", "space_group": "P-62m", "property": "surface energy and work function", "of": {"face": "(1 0 -1 0)", "termination": "Zr, with Pt at 0.48 Å beneath it as cut"}, "method": {"name": "r²SCAN on a slab", "program": "dft", "known_error": "In our r²SCAN tests, work functions were 0.2 eV too low on average and up to 0.7 (37 faces of 16 crystals), and five elements' mean surface energies within 21% of measurement; compounds' are untested."}, "notes": ["The surface stress is rough: in our test on one face of a metal, it went from 0.8 to 1.9 N/m with the mesh and the thickness.", "The cut breaks 14.8 Zr–Al (3.04 Å), 14.8 Zr–Pt (2.86 Å), 14.8 Zr–Zr (3.55 Å) and 7.4 Pt–Al (2.61 Å) bonds per nm², for the two new faces together.", "The slab is bare and stoichiometric. A learned potential (PET-OMat) chose its cut and starting positions, from which r²SCAN relaxed it. A reconstruction may have been missed, and no other thickness was tried.", "The values leave out spin–orbit coupling."], "structure": {"cell": {"a": 6.801, "c": 3.984}, "sites": [["Zr", "3f", 0.4145, 0, 0], ["Pt", "1a", 0, 0, 0], ["Pt", "2d", "1/3", "2/3", 0.5], ["Al", "3g", 0.7524, 0, 0.5]], "relaxed_in": "r²SCAN", "starting_structure": "a calculated one from the Materials Project", "slab": {"atoms": 27, "thickness_A": 17.7, "surface_cell": {"a": 3.98, "b": 6.8, "gamma": 90.0}}}, "values": {"surface_energy_J_per_m2": 2.08, "work_function_eV": 3.69, "tensile_surface_stress_averaged_over_directions_N_per_m": 1.4, "outer_atoms_move_out_from_slab_middle_A": {"Zr": -0.23}}, "ground_state": {"method": "r²SCAN", "program": "dft", "energy_above_hull_meV_per_atom": 0, "magnetic_order": "none"}, "run_times": {"this_property": ["The learned potential PET-OMat, first guess at the structure, which DFT may not use (9 atoms): 15 s on 4 vCPUs (Intel Xeon).", "The learned potential PET-OMat, screening and relaxations of candidate slabs, 3 runs (at most 112 atoms): from 22 s (1 face) to 4.8 min (11 faces) on 16 vCPUs, summing to 5.9 min.", "r²SCAN relaxation in a fixed cell, 3 runs (cell with vacuum, 6 steps): from 29 s (27 atoms, 36 k-points) to 1.8 min (45 atoms, 25 k-points) on 16 vCPUs (AMD EPYC), summing to 3.7 min.", "r²SCAN single point, 3 runs (cell with vacuum): from 21 s (27 atoms, 64 k-points) to 73 s (45 atoms, 49 k-points) on 16 vCPUs (AMD EPYC), summing to 2.6 min.", "r²SCAN single point, 3 runs (9 atoms): from 23 s (1,088 k-points) to 1.7 min (1,274 k-points) on 4 vCPUs (AMD EPYC), summing to 3.7 min.", "Together these used 3.5 vCPU-hours.", "These runs were for 3 cuts of its faces together."]}}